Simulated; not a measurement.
{"material": "amorphous Sn₅₁Zn₄₉ oxide", "nominal_atomic_percent": {"O": 60.16, "Sn": 20.32, "Zn": 19.52}, "how_its_cells_were_made": "The learned potential PET-MAD-S 1.6 cooled 6 melts of about 98 atoms (starting temperature 3300 to 3700 K) at 73 to 82 K/ps, with its pressure corrected to DFT's, to 45% of their starting temperature, and then to 300 K in a few ps. VASP, in r²SCAN+rVV10 without spin, then relaxed each glass's atoms and volume at 0 K. Springs kept the hot anions from pairing. So fast a quench leaves more disorder than a real glass has, and the composition may really crystallise or unmix.", "cell": "Number 4 of 6. One cell's values scatter about the glass's.", "atoms_in_the_cell": {"O": 59, "Sn": 20, "Zn": 19}, "structure": {"method": "A learned potential's quench, last relaxed in r²SCAN+rVV10 by our DFT code.", "cubic_cell_side_angstrom": 10.71, "positions_angstrom": {"O": [[8.21, 2.95, 4.1], [3.98, 7.92, 0.21], [5.47, 8.91, 8.79], [5.37, 2.55, 4.73], [1.28, 1.08, 2.17], [1.09, 6.58, 2.84], [6.29, 4.71, 2.73], [9.03, 9.68, 0.05], [4.41, 8.7, 5.97], [7.81, 10.44, 7.88], [6.65, 1.68, 2.05], [8.71, 10.25, 2.88], [10.41, 3.8, 6.03], [9.45, 6.83, 0.48], [5.59, 10.19, 3.82], [7.36, 7.69, 3.1], [7.96, 0.37, 5.2], [3.98, 0.26, 1.69], [0.23, 1.04, 10.16], [5.0, 0.63, 6.93], [6.51, 6.68, 10.6], [3.09, 10.58, 9.39], [10.31, 1.26, 7.68], [6.62, 9.48, 1.04], [9.26, 4.69, 8.57], [0.28, 1.35, 4.68], [10.61, 8.62, 6.04], [1.01, 3.72, 2.39], [8.05, 1.37, 10.16], [2.59, 2.07, 7.73], [3.17, 7.67, 8.07], [7.71, 5.45, 5.75], [0.23, 9.53, 8.9], [4.95, 5.79, 4.91], [1.39, 8.68, 1.05], [3.62, 8.38, 2.79], [7.61, 8.25, 5.87], [9.29, 1.98, 1.88], [4.52, 3.79, 7.17], [1.4, 5.95, 0.2], [3.67, 2.85, 2.66], [2.35, 2.8, 10.61], [2.09, 10.13, 6.99], [1.87, 4.58, 8.24], [10.33, 4.07, 0.15], [2.17, 6.38, 5.66], [5.51, 6.27, 7.63], [7.35, 2.87, 7.54], [4.93, 2.37, 9.76], [3.77, 5.55, 1.99], [2.55, 3.42, 5.16], [9.09, 4.93, 2.73], [1.58, 9.35, 4.1], [4.25, 5.14, 9.99], [3.23, 0.86, 4.51], [8.22, 7.31, 8.38], [0.18, 6.71, 7.86], [10.01, 6.41, 4.96], [7.24, 4.09, 0.2]], "Sn": [[3.52, 3.56, 8.94], [4.01, 9.76, 7.74], [7.72, 3.47, 2.04], [3.93, 2.15, 6.12], [0.46, 2.37, 0.85], [1.89, 2.27, 3.66], [7.36, 9.36, 4.23], [0.93, 7.54, 4.59], [9.17, 4.58, 4.75], [7.87, 0.26, 1.1], [9.19, 1.23, 3.89], [9.28, 0.11, 9.07], [4.04, 6.78, 6.35], [9.18, 7.17, 6.69], [2.66, 7.17, 1.48], [1.41, 0.63, 8.54], [0.33, 5.28, 9.25], [10.6, 5.53, 1.59], [4.96, 1.3, 3.18], [4.85, 7.04, 9.4]], "Zn": [[2.08, 10.04, 2.16], [6.82, 2.72, 9.49], [4.86, 9.16, 1.51], [0.76, 10.4, 5.57], [7.67, 7.81, 1.09], [5.57, 5.23, 0.9], [6.63, 6.25, 4.09], [9.35, 3.01, 7.55], [6.96, 1.08, 6.78], [10.57, 8.55, 10.7], [3.9, 1.09, 10.7], [3.7, 9.49, 4.38], [2.93, 4.06, 1.21], [1.47, 4.56, 6.32], [6.34, 4.51, 6.87], [1.27, 8.29, 7.78], [4.51, 4.35, 3.72], [7.04, 8.71, 7.77], [8.07, 5.79, 9.73]]}}, "density": {"method": "The volume that VASP's r²SCAN+rVV10 gave after the learned potential's quench.", "known_error": "It was 4% from the measured density (root mean square) in 45 oxide glasses and dense films.", "g_per_cm3": 6.16}, "thermal_conductivity": {"method": "Calculated by the harmonic theory of Allen and Feldman, in r²SCAN+rVV10 without spin, by our plane-wave PAW DFT code. That relaxed the cell's atoms again at its volume, to 0.003 eV/Å, and found its force constants by perturbation theory, at 500 eV and Γ. They were interpolated to 4×4×4 wavevectors, with the long-ranged forces of the Born charges. A mode's diffusivity sums its couplings to the others by the heat flux, and we gave that sum's delta function a Gaussian's standard deviation of 1 meV, which is four spacings of the lower half of the modes. The modes have Bose–Einstein statistics, and the structure is frozen at every temperature. Anharmonicity, the long free paths of sound waves, any electrons' heat and a film's interfaces are left out.", "known_error": "It usually reads low, and it failed its check on films. For about 55 bulk oxide glasses at room temperature, it gave a median 0.8 of the measured value, and 0.65 to 1.1 for eight in ten. About a quarter of those were measured as diffusivities, which we multiplied by our own heat capacities. For 19 oxide and nitride films the median was 0.8 too, but that range was 0.5 to 1.6, and it predicted the changes between one laboratory's films no better than assuming none. In–Zn and In–Ga–Zn oxides read 0.45 to 0.75, and no oxide of Hf or Zr could be checked. Other temperatures are nearly unchecked, and the cold values can be much lower still, as Si₃N₄'s was at 100 K.", "at_300_k_w_per_m_k": 0.799, "along_x_y_and_z_at_300_k_w_per_m_k": [0.802, 0.793, 0.8], "by_temperature_w_per_m_k": {"100 K": 0.453, "150 K": 0.594, "200 K": 0.688, "250 K": 0.753, "300 K": 0.799, "400 K": 0.854, "500 K": 0.884, "600 K": 0.901}}, "dielectric_response": {"method": "Perturbation theory in r²SCAN+rVV10 by our DFT code, on a shifted 2×2×2 mesh, with the ions' part from the harmonic modes at Γ. One soft mode can dominate that part in a cell.", "known_error": "These weren't themselves checked against measurements. In 356 oxide cells both constants were a median 2% above those of a method in VASP, whose static constant erred by about 25% against measured oxides. That one was 1.6 to 1.8 times too high for five of nine films with much La or Zr, and only 0.4 to 0.6 of the four highest measured constants, those of Nb₂O₅, SrTa₂O₆, LaLuO₃ and a bismuth borate.", "electronic_dielectric_constant": 4.19, "static_dielectric_constant": 13.2, "mean_born_charges_e": {"O": -2.05, "Sn": 3.93, "Zn": 2.22}}, "run_times": ["r²SCAN+rVV10 relaxation, perturbation theory with a field and Allen–Feldman sums in our DFT code (98 atoms): 708 s on 16 vCPUs (AMD EPYC)."]}